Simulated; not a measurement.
{"formula": "ThTa2O7", "space_group": "C2/m", "property": "refractive index and optical absorption", "method": {"name": "r²SCAN by independent particles, moved to HSE06's gap, without excitons, local fields, phonons or spin–orbit coupling", "program": "dft", "known_error": "In our tests on 54 crystals with direct gaps over 1.2 eV, it missed the refractive index measured below the gap by 3% on average, while Abbe numbers were about a quarter too high, and absorption near the edge was often only half the measured."}, "notes": ["The onsets share the error of HSE06's gap. In our tests on 35 oxides of early transition metals to which it gave over 4 eV, HSE06's gap was always wider than the measured one, mostly an edge of absorption, by 1.0 eV on average.", "Coordinates of k are in the reciprocal axes of the conventional cell.", "The remaining notes are on the crystal's structure and ground state.", "In a wide-gap oxide of Ti, V, Nb, Ta, Mo or W, the gap in r²SCAN is typically 0 to 15% below the measured edge of absorption, by our tests."], "structure": {"cell": {"a": 15.49, "b": 3.887, "c": 8.354, "beta": 96.01}, "sites": [["Th", "4i", 0.1877, 0, 0.1671], ["Ta", "4i", 0.3918, 0, 0.5198], ["Ta", "4i", 0.4289, 0, 0.1334], ["O", "4i", 0.0855, 0, 0.8891], ["O", "4i", 0.1069, 0, 0.4347], ["O", "4i", 0.3032, 0, 0.6651], ["O", "4i", 0.3051, 0, 0.0027], ["O", "4i", 0.3326, 0, 0.3073], ["O", "4i", 0.4435, 0, 0.8916], ["O", "4i", 0.4875, 0, 0.3587]], "relaxed_in": "r²SCAN", "starting_structure": "a calculated one from the Materials Project"}, "values": {"refractive_index_at_long_wavelengths": 2.14, "electronic_permittivity": 4.6, "refractive_index_at_589_nm": 2.19, "refractive_index_at_589_nm_by_polarisation": {"nearly perpendicular to the bc plane": 2.13, "at 9° from c": 2.2, "along b": 2.24}, "birefringence_at_long_wavelengths": 0.097, "birefringence_at_589_nm": 0.112, "abbe_number": 35, "onset_of_direct_absorption_at_1_per_μm_eV": 4.91, "onset_above_band_gap_eV": 0.64, "onset_of_direct_absorption_at_10_per_μm_eV": 5.31, "direct_absorption_at_589_nm_per_μm": 0, "efficiency_of_an_ideal_solar_cell_0.5_μm_thick_by_direct_absorption_percent": 0.0}, "ground_state": {"method": "r²SCAN", "program": "dft", "energy_above_hull_meV_per_atom": 0, "magnetic_order": "none"}, "notes_on_the_results": {"notes": ["Every transition is moved up by 1.05 eV, which makes the least direct gap 4.27 eV, as in HSE06. That is also its band gap.", "The transition across r²SCAN's least direct gap, at the zone-boundary point k = (1, 0, 0), is weak: its Kane energy 2|p|²/m is 0.03 eV, as a mean over polarisations. The first transition at that point whose mean Kane energy is 1 eV or more lies 0.92 eV higher.", "Direct absorption that is under 1 per μm, but can still matter in a thick piece, begins at the least direct gap of 4.27 eV.", "Some polarisation reaches 1 per μm at 4.87 eV, and at 5.25 eV all of them do, a spread of 0.38 eV. The first polarisation lies along b and the last at 39° from a, 90° apart.", "Up to 11 eV, the mean ε₂, smoothed, has a peak of 6.4 at 7.0 eV."]}, "run_times": {"this_property": ["HSE06 single point with band energies (20 atoms, 25 k-points, bands at 5 k-points): 29 s on 16 vCPUs (Intel Xeon).", "r²SCAN single point with independent-particle optics, 2 runs (20 atoms, 80 k-points): 33 s (1 k-point for the optics, 75 empty bands) and 12 min (100 empty bands) on 4 vCPUs (AMD EPYC).", "Together these used 58 vCPU-minutes."]}}